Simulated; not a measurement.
{"fragment": "C2H2", "formula": "C2H2", "face": "NiSi₂(111)", "about": "Part of a network of reactions for the thermal atomic layer deposition of NiSi2 on itself. The slab was cut from the crystal at rev-vdW-DF2's lattice (a = 5.437 Å), and is 10.9 Å thick, with its lowest 50% of atoms held and Si outermost. In rev-vdW-DF2 it had the lowest surface energy of 18 endings of 9 low-index faces that aren't polar, each in its smallest cell, at chemical potentials midway between those of the film's equilibria with its two neighbouring solids. In rev-vdW-DF2's tests of this slab with Cl, CO and an adatom, a finer k-mesh than the energies' moved an energy of adsorption by up to 0.02 eV (2.5%), a wider cell (where the site was the same) by 0.009 eV (1.1%), and more held layers by 0.01 eV (1.2%), where the percentages are of those energies' mean size.", "method": "Plane-wave PAW DFT. rev-vdW-DF2 made the structures and vibrations, from starts that learned potentials proposed, and r²SCAN+rVV10, optB88-vdW and RPBE are single points on those structures. optB88-vdW is close kin to rev-vdW-DF2, so their agreement shows little, and RPBE has no dispersion, so it binds large fragments too weakly. A star marks what is adsorbed. Each fragment is alone in its cell on a clean face, where a film that grows is crowded and rough. Energies are electronic, with no zero-point energy unless they say so. The slab is Ni36Si72, with its lowest 54 atoms held, in a cell of 1.15 nm² by 27.5 Å, with a dipole correction. Its k-mesh is 2×2 shifted for structures and 3×3 shifted for energies, which are extrapolated from a Gaussian smearing of 0.2 eV. Each energy had a search for lower electronic states. rev-vdW-DF2's also tested for a magnet, and the other methods have spin only where it found one. Free molecules and solids were relaxed in rev-vdW-DF2 too, in cells and meshes of their own, and each method has one cutoff for them and the slab. Atoms count as bonded within 1.22 times the sum of their covalent radii plus 0.1 Å, and hollows of different stacking aren't told apart. Wavenumbers are with the slab held still, so by the reduced mass the stretch of a bond to one of its atoms is too low, by up to about half where that atom is much the lighter.", "search": "The learned potential PET-MAD relaxed 40 starts, which were made by docking it at random sites. It then tried 16 changes to the lowest. Another learned potential relaxed 96 more starts. DFT relaxed 2 of the proposed structures.", "known_errors": ["Against 9 binding energies of H, O and small molecules on Ru, Rh and Ir, derived from measurements, the mean absolute error was 0.33 eV (29% of the mean size) in rev-vdW-DF2, 0.49 (43%) in r²SCAN+rVV10, 0.33 (29%) in optB88-vdW and 0.29 (25%) in RPBE. In rev-vdW-DF2, all of them were too strong. RPBE's error is mostly that of NH₃ and two alkanes, which it binds too weakly or not at all. In rev-vdW-DF2, 7 differences between them of over 0.2 eV (0.61 on average) were 25% off, and 100% had the right sign. So rev-vdW-DF2 missed our pass mark (0.2 eV and 25%, with differences under 50% off and 85% right in sign). Trends between faces are barely tested. No measured case had a halogen, a precursor or a large ligand, or was on Mo or a compound.", "A random 75 early fragments were searched again, about three times as hard and from another seed. In rev-vdW-DF2 that found a state over 0.1 eV lower (3% of a mean formation energy) in 6 of them, by at most 0.8 eV. The larger ones among them had had about 50 to 65 starts on PET-MAD, where later ones have 112."], "adsorption_energy_eV": {"reaction": "C2H2(g) → C2H2*", "rev-vdW-DF2": -1.91, "r²SCAN+rVV10": -2.12, "optB88-vdW": -1.86, "RPBE": -1.28, "range": "0.84 eV, 47% of their mean size (0.26 eV without RPBE)", "signs": "agree"}, "formation_energy_eV": {"reaction": "2 CH4(g) → C2H2* + 3 H2(g)", "rev-vdW-DF2": 2.59, "r²SCAN+rVV10": 2.79, "optB88-vdW": 2.57, "RPBE": 3.26, "range": "0.69 eV, 25% of their mean size (0.22 eV without RPBE)", "signs": "agree"}, "desorption": {"about": "Whole, by detailed balance with an ideal gas, assuming that every collision sticks with no barrier, on 15 sites a nm². It may react sooner. The adsorbate's atoms vibrate harmonically on a rigid slab, with imaginary modes and those under 50 cm⁻¹ raised to that, which understates the entropy of what is loosely bound.", "°C": [200, 300, 400], "rev-vdW-DF2_zero_point_change_on_adsorbing_eV": 0.11, "free_energy_of_adsorption_at_10_Pa_eV": {"rev-vdW-DF2": [-0.61, -0.34, -0.08], "r²SCAN+rVV10": [-0.82, -0.56, -0.3], "optB88-vdW": [-0.56, -0.29, -0.03], "RPBE": [0.02, 0.29, 0.55]}, "log10_rate_constant_per_s": {"rev-vdW-DF2": [-2.3, 1.1, 3.5], "r²SCAN+rVV10": [-4.6, -0.8, 1.9], "optB88-vdW": [-1.7, 1.6, 3.9], "RPBE": [4.4, 6.7, 8.2], "range": [9.0, 7.5, 6.3], "range_without_RPBE": [2.9, 2.4, 2.0]}}, "in_rev-vdW-DF2": {"bonded": "C to 1 Ni and 1 Si (×2)", "bonds_to_the_slab_Å": {"C1–Si(s)": [1.88], "C1–Ni(s)": [2.16], "C3–Si(s)": [1.88], "C3–Ni(s)": [2.15]}, "own_bonds_Å": {"C1–H2": 1.1, "C1–C3": 1.41, "C3–H4": 1.1}, "bader_charge_e": -1.45, "bader_charges_e": {"C1": -0.77, "H2": 0.04, "C3": -0.77, "H4": 0.04}, "work_function_eV": {"clean": 4.74, "with_it": 4.51}, "d_band_centre_of_the_bonded_atoms_when_clean_eV": -2.67, "largest_move_of_a_slab_atom_Å": 0.19, "wavenumbers_cm-1": "213 360 376 477 610 749 939 1106 1252 1273 2947 2966", "poses_and_their_eV_above_it_on_the_structures_mesh": [["C to 1 Ni and 1 Si (×2)", 0.0], ["C to 1 Si (×2)", 0.11]], "structure_Å": "C1 0.00 0.00 1.29; H2 -0.47 0.72 1.98; C3 1.41 0.00 1.29; H4 1.88 0.72 1.98; Ni(s) 0.71 0.58 -0.66; Si(s) -1.19 -0.74 0.04; Si(s) 2.60 -0.74 0.04"}, "run_times": ["a search for a fragment's poses with the learned potential PET-MAD (112 atoms): 304 s on 16 vCPUs (AMD EPYC).", "relaxations with a learned potential, and not DFT (112 atoms): 9 s on one shared H100.", "rev-vdW-DF2 relaxation of a slab, 3 runs (108 to 112 atoms): 33 to 95 s each on 16 vCPUs (AMD EPYC, Intel Xeon).", "rev-vdW-DF2 single point on a slab, with a search for lower electronic states, 3 runs (108 to 112 atoms): 26 to 305 s each on 16 vCPUs (AMD EPYC).", "r²SCAN+rVV10 single point on a slab, with a search for lower electronic states, 2 runs (108 to 112 atoms): 128 to 276 s each on 16 vCPUs (AMD EPYC).", "optB88-vdW single point on a slab, with a search for lower electronic states, 2 runs (108 to 112 atoms): 47 to 79 s each on 16 vCPUs (AMD EPYC).", "RPBE single point on a slab, with a search for lower electronic states, 2 runs (108 to 112 atoms): 45 to 50 s each on 16 vCPUs (AMD EPYC, Intel Xeon).", "rev-vdW-DF2 force constants of an adsorbate by finite differences in the DFT code (112 atoms): 602 s on 16 vCPUs (AMD EPYC)."]}